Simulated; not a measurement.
{"material": "amorphous SiO₂/largely crystalline HfO₂ with an oxide layer of 50% Ce and 50% In", "family": "dipole layers between amorphous silica and largely crystalline hafnia", "design": {"dopant": "Ce", "codopant": "In", "share": 50}, "added_cations_1e14_per_cm2": {"Ce": 3.63, "In": 3.63}, "method": "Learned potentials made this structure. NEP89 quenched the two films, and PET-MAD relaxed them, and then, with every mass set to 25 u, melted the middle of the stack at 5000 K, held it at 3200 K for 4.5 ps, cooled it to 1400 K in 9 ps and then to 100 K, and relaxed it. r²SCAN at 500 eV (PAW, Γ point, dipole correction) then relaxed it for up to 12 steps, towards 0.12 eV/Å. Atoms tagged 0 stayed where the potentials put them, and those tagged 2 moved as one body. The undoped stacks' and crystalline oxides' values were calculated beforehand in the DFT code, with the same PAW files. A threshold shift is the vacuum step of a blank, which is the same stack with a layer of HfO₂, less this stack's.", "check_against_measurements": "This method missed its check: for six elements, differences between mean shifts were 0.32 V off, where 0.25 was allowed and predicting no change gives 0.44. That supports a large change's direction, and not its size. The other quantities are unchecked. No measured shift was compared for Ce. No measured shift was compared for In.", "limits": "There is no silicon channel, gate metal or fixed charge, and the layer was put at the interface by hand. The potentials have no explicit long-range electrostatics. PET-MAD's energies favour large dipoles more than r²SCAN's do, so it probably exaggerates differences between layers. The slab's free faces can set its gap. The melt's height is fixed by an assumed volume for each oxide, which the added thickness mostly repeats.", "note": "This is one small glass. Its step scatters from glass to glass by 0.6 to 1.2 V, depending on the layer, so only the mean of many is a prediction. A state's shares are as the DFT code divides it among the atoms, and another division would give other shares.", "zero_of_the_shifts": "The blank only adds HfO₂ to HfO₂, which should shift nothing, yet its vacuum step lies 0.26 ± 0.05 V from that of the stack with no layer, for an unknown cause. So the zero of these shifts is unsure by about that much, and those from the blank were mostly more negative than the measured ones.", "threshold_shift_of_all_cells_V": {"mean": -0.339, "standard_error": 0.061, "cells": 121, "mean_from_the_stack_with_no_layer": -0.083}, "r2SCAN": {"vacuum_step_hafnia_less_silica_eV": -0.852, "slab_gap_eV": 0.637, "highest_filled_state_shares": {"O": 0.95, "Si": 0.0, "Hf": 0.05, "In": 0.0, "Ce": 0.0}, "lowest_empty_state_shares": {"O": 0.04, "Si": 0.0, "Hf": 0.0, "In": 0.0, "Ce": 0.96}, "threshold_shift_V": -0.155, "largest_force_left_eV_per_angstrom": 0.438, "dopants": {"Ce": {"effective_coordination_number": 5.29, "oxygen_bond_angstrom": 2.26, "share_of_its_oxygens_on_Si": 0.45, "share_of_its_oxygens_on_Hf": 0.45}, "In": {"effective_coordination_number": 4.67, "oxygen_bond_angstrom": 2.144, "share_of_its_oxygens_on_Si": 0.39, "share_of_its_oxygens_on_Hf": 0.61}}, "Si_O_Si_bridges": 40, "oxygens_on_one_Si": 16, "O_O_bonds": 0}, "structure_from_the_learned_potentials": {"cell_angstrom": [10.5, 10.5, 29.0], "elements": "O Si O Si O O O O O O Si O Si O O O O Si O Si O O O Si O O Si O O O O Si Si Si O O Si O Si O O O O O O O Si Si Si O Si O Si Si O Si O O O O Si O Si Si O O O O O O Si O O Hf O O Hf Hf Hf Hf O Hf O O Hf O Hf Hf Hf Hf O Hf O O O Hf O O Hf Hf O O O O O O O O O O O Hf Hf O O O O O Hf O Hf Hf O Hf Hf O O O Hf O O O O O O O Hf O O O O O O O O In O Ce O O Ce O O O O In O Ce O O Ce In In O O O", "tags": "0111001110100100101001000110011000001110001100011101000001111011111110112112122221121222211112211221122221221212112122212112111222211211111212111111111111111111111111", "positions_angstrom": [[3.092, 1.121, 7.529], [9.559, 7.091, 11.652], [5.482, 5.554, 9.483], [6.627, 8.301, 11.146], [2.183, 6.984, 5.738], [3.866, 6.94, 7.779], [1.599, 2.341, 9.368], [10.401, 7.281, 10.296], [2.417, 0.298, 12.218], [9.058, 6.115, 8.447], [3.093, 10.279, 10.858], [5.565, 9.463, 7.371], [1.804, 0.98, 8.495], [0.502, 4.721, 9.544], [3.583, 2.873, 5.715], [0.832, 9.074, 6.376], [7.042, 1.551, 10.066], [8.568, 6.41, 6.937], [2.121, 10.33, 9.557], [7.041, 9.083, 7.932], [3.903, 4.361, 8.012], [9.646, 5.512, 12.041], [1.005, 6.893, 8.05], [4.42, 4.039, 6.498], [9.868, 6.897, 6.047], [6.089, 4.956, 12.149], [5.639, 1.341, 14.004], [9.535, 0.22, 5.368], [8.294, 2.97, 7.998], [9.596, 2.477, 10.172], [3.165, 8.7, 11.105], [8.001, 0.454, 5.901], [0.483, 0.132, 6.103], [3.167, 1.306, 5.924], [6.786, 10.088, 5.163], [8.024, 4.979, 6.314], [3.662, 7.196, 11.373], [4.523, 0.541, 10.568], [5.661, 3.872, 15.954], [7.524, 7.674, 7.179], [7.779, 2.079, 5.722], [0.487, 0.898, 7.55], [6.904, 8.853, 9.586], [8.901, 2.885, 13.679], [7.997, 10.326, 7.43], [5.934, 3.531, 6.705], [3.774, 6.914, 6.134], [8.112, 2.727, 9.598], [0.548, 3.234, 10.215], [10.465, 7.824, 12.79], [7.532, 3.424, 6.646], [2.242, 1.336, 15.215], [3.947, 5.738, 8.885], [5.308, 9.598, 5.774], [4.627, 8.132, 5.422], [0.841, 7.464, 6.526], [4.285, 0.281, 5.356], [7.544, 4.091, 10.269], [5.282, 7.376, 11.267], [5.879, 1.849, 12.486], [5.61, 1.706, 10.882], [4.343, 5.45, 5.67], [0.022, 6.194, 9.11], [5.993, 4.512, 10.607], [7.017, 0.562, 14.444], [1.545, 6.755, 15.054], [1.025, 3.36, 11.75], [3.105, 6.16, 10.198], [6.463, 9.315, 12.4], [1.712, 0.873, 5.292], [9.955, 10.002, 16.758], [4.464, 0.245, 14.155], [3.746, 3.022, 21.83], [6.758, 3.188, 19.273], [1.286, 3.039, 18.99], [8.947, 8.268, 23.785], [3.547, 0.167, 16.4], [10.244, 3.017, 23.413], [2.332, 8.27, 22.312], [4.996, 3.018, 23.414], [6.467, 10.018, 22.022], [8.948, 1.092, 14.313], [0.893, 9.951, 17.473], [8.996, 6.516, 21.827], [1.318, 9.815, 19.437], [8.946, 1.27, 23.784], [10.244, 6.517, 23.412], [10.245, 10.016, 23.414], [7.581, 1.267, 22.309], [1.266, 5.092, 18.541], [2.528, 8.389, 20.254], [4.095, 6.226, 19.732], [8.666, 9.67, 17.698], [8.996, 10.016, 21.827], [3.698, 8.27, 23.788], [2.644, 3.233, 15.97], [9.668, 0.953, 16.091], [3.697, 4.774, 23.789], [2.331, 4.77, 22.313], [8.562, 10.066, 19.723], [1.271, 4.37, 16.667], [0.888, 4.768, 23.835], [3.697, 1.271, 23.787], [8.947, 4.769, 23.785], [1.219, 6.519, 22.024], [8.069, 6.864, 17.73], [8.997, 3.018, 21.826], [6.14, 8.267, 23.833], [8.631, 3.066, 18.461], [6.469, 3.017, 22.024], [10.303, 0.752, 19.725], [4.995, 10.017, 23.414], [3.383, 2.807, 19.519], [10.236, 4.937, 19.895], [6.14, 1.267, 23.835], [4.185, 4.641, 16.0], [1.218, 3.018, 22.025], [1.218, 10.02, 22.025], [7.582, 4.767, 22.309], [7.79, 1.453, 20.253], [2.331, 1.269, 22.313], [9.123, 6.685, 19.598], [5.404, 7.403, 15.572], [7.581, 8.268, 22.31], [4.558, 10.173, 19.833], [5.061, 7.904, 19.238], [3.002, 6.264, 18.031], [3.746, 10.019, 21.829], [4.995, 6.517, 23.413], [6.467, 6.517, 22.022], [3.747, 6.52, 21.829], [7.753, 8.173, 20.196], [6.752, 4.714, 15.138], [0.889, 8.268, 23.837], [2.544, 4.85, 20.192], [2.565, 1.005, 20.226], [9.91, 2.796, 19.824], [2.881, 8.961, 15.469], [5.422, 9.929, 16.432], [0.889, 1.267, 23.837], [4.907, 4.396, 19.478], [6.14, 4.766, 23.835], [6.44, 10.06, 19.063], [2.946, 6.735, 12.741], [7.552, 4.828, 20.198], [3.44, 6.8, 16.024], [9.972, 8.852, 15.556], [6.516, 8.415, 17.687], [5.214, 2.546, 15.015], [5.054, 3.169, 10.451], [1.069, 5.457, 13.403], [0.094, 6.644, 18.051], [3.449, 2.154, 17.492], [0.047, 0.375, 13.404], [10.196, 8.582, 19.77], [1.57, 1.891, 13.15], [6.181, 3.363, 17.363], [7.884, 4.756, 13.366], [5.071, 1.666, 19.724], [3.345, 9.99, 18.286], [1.351, 9.022, 13.948], [9.705, 6.815, 16.248], [5.656, 9.028, 14.336], [9.503, 5.658, 14.624], [7.98, 7.426, 11.536], [2.155, 3.708, 14.028]]}, "structure_after_r2SCAN": {"cell_angstrom": [10.5, 10.5, 29.0], "elements": "O Si O Si O O O O O O Si O Si O O O O Si O Si O O O Si O O Si O O O O Si Si Si O O Si O Si O O O O O O O Si Si Si O Si O Si Si O Si O O O O Si O Si Si O O O O O O Si O O Hf O O Hf Hf Hf Hf O Hf O O Hf O Hf Hf Hf Hf O Hf O O O Hf O O Hf Hf O O O O O O O O O O O Hf Hf O O O O O Hf O Hf Hf O Hf Hf O O O Hf O O O O O O O Hf O O O O O O O O In O Ce O O Ce O O O O In O Ce O O Ce In In O O O", "tags": "0111001110100100101001000110011000001110001100011101000001111011111110112112122221121222211112211221122221221212112122212112111222211211111212111111111111111111111111", "positions_angstrom": [[3.092, 1.121, 7.529], [9.553, 7.154, 11.651], [5.514, 5.595, 9.437], [6.599, 8.34, 11.141], [2.183, 6.984, 5.738], [3.866, 6.94, 7.779], [1.624, 2.402, 9.284], [10.368, 7.35, 10.275], [2.812, 0.104, 12.206], [9.058, 6.115, 8.447], [3.273, 10.258, 10.687], [5.565, 9.463, 7.371], [1.804, 0.98, 8.495], [0.522, 4.774, 9.597], [3.583, 2.873, 5.715], [0.832, 9.074, 6.376], [7.124, 1.54, 9.885], [8.568, 6.41, 6.937], [2.036, 10.404, 9.634], [7.041, 9.083, 7.932], [3.903, 4.361, 8.012], [9.632, 5.569, 12.013], [1.005, 6.893, 8.05], [4.42, 4.039, 6.498], [9.868, 6.897, 6.047], [6.105, 4.933, 12.104], [6.116, 1.65, 13.824], [9.535, 0.22, 5.368], [8.294, 2.97, 7.998], [9.656, 2.515, 10.185], [3.497, 8.683, 10.524], [8.001, 0.454, 5.901], [0.483, 0.132, 6.103], [3.167, 1.306, 5.924], [6.786, 10.088, 5.163], [8.024, 4.979, 6.314], [3.732, 7.268, 11.264], [4.595, 0.628, 10.312], [6.035, 4.24, 15.747], [7.524, 7.674, 7.179], [7.779, 2.079, 5.722], [0.487, 0.898, 7.55], [6.89, 8.845, 9.574], [9.217, 3.076, 13.559], [7.997, 10.326, 7.43], [5.934, 3.531, 6.705], [3.774, 6.914, 6.134], [8.185, 2.751, 9.581], [0.616, 3.263, 10.204], [10.455, 7.881, 12.785], [7.532, 3.424, 6.646], [2.357, 1.542, 15.124], [3.947, 5.738, 8.885], [5.308, 9.598, 5.774], [4.627, 8.132, 5.422], [0.841, 7.464, 6.526], [4.285, 0.281, 5.356], [7.592, 4.104, 10.258], [5.358, 7.286, 11.353], [6.118, 1.87, 12.234], [5.709, 1.733, 10.682], [4.343, 5.45, 5.67], [0.014, 6.224, 9.122], [6.035, 4.536, 10.544], [7.383, 0.677, 14.177], [1.711, 7.022, 14.928], [1.176, 3.332, 11.72], [3.152, 6.084, 10.25], [6.258, 9.455, 12.267], [1.712, 0.873, 5.292], [10.343, 10.223, 16.521], [4.755, 0.906, 14.268], [4.133, 3.244, 21.56], [7.129, 3.416, 19.018], [1.715, 3.286, 18.516], [9.333, 8.49, 23.515], [3.75, 0.404, 16.244], [10.63, 3.239, 23.143], [2.719, 8.492, 22.042], [5.382, 3.24, 23.144], [6.854, 10.24, 21.752], [9.304, 1.256, 14.097], [1.32, 10.163, 17.185], [9.382, 6.739, 21.557], [1.713, 10.031, 19.203], [9.333, 1.492, 23.514], [10.63, 6.739, 23.142], [10.631, 10.239, 23.144], [7.967, 1.49, 22.039], [1.618, 5.358, 18.27], [2.89, 8.56, 19.991], [4.446, 6.473, 19.484], [9.068, 9.874, 17.462], [9.382, 10.238, 21.557], [4.084, 8.492, 23.518], [2.794, 3.413, 15.868], [10.03, 1.174, 15.876], [4.084, 4.996, 23.519], [2.718, 4.993, 22.043], [8.936, 10.298, 19.461], [1.487, 4.756, 16.313], [1.274, 4.99, 23.565], [4.084, 1.493, 23.517], [9.334, 4.991, 23.516], [1.605, 6.742, 21.754], [8.444, 7.084, 17.513], [9.384, 3.24, 21.556], [6.527, 8.489, 23.563], [8.997, 3.279, 18.167], [6.855, 3.239, 21.754], [10.696, 0.991, 19.412], [5.381, 10.239, 23.144], [3.773, 3.05, 19.281], [10.614, 5.138, 19.609], [6.526, 1.489, 23.566], [4.445, 4.72, 15.711], [1.604, 3.24, 21.756], [1.605, 10.242, 21.755], [7.968, 4.99, 22.039], [8.189, 1.691, 19.978], [2.717, 1.491, 22.043], [9.511, 6.939, 19.362], [5.608, 7.638, 15.436], [7.967, 8.49, 22.04], [4.985, 10.399, 19.584], [5.436, 8.133, 18.998], [3.365, 6.47, 17.763], [4.133, 10.241, 21.559], [5.381, 6.739, 23.143], [6.854, 6.739, 21.752], [4.133, 6.743, 21.559], [8.129, 8.401, 19.931], [7.034, 5.372, 15.155], [1.276, 8.49, 23.567], [2.896, 5.068, 19.921], [2.933, 1.273, 19.965], [10.274, 3.021, 19.52], [3.327, 9.187, 15.009], [5.649, 10.139, 16.271], [1.276, 1.489, 23.567], [5.27, 4.64, 19.233], [6.526, 4.989, 23.565], [6.831, 10.285, 18.79], [2.869, 7.186, 12.632], [7.938, 5.029, 19.933], [3.682, 6.969, 15.753], [10.287, 9.068, 15.334], [6.856, 8.623, 17.397], [6.266, 3.123, 14.504], [5.116, 3.197, 10.315], [1.063, 5.413, 13.45], [0.496, 6.952, 17.847], [3.86, 2.311, 17.198], [0.358, 0.474, 13.168], [10.577, 8.835, 19.532], [1.989, 1.886, 13.018], [6.505, 3.611, 17.12], [7.886, 4.78, 13.329], [5.457, 1.905, 19.445], [3.69, 10.186, 18.109], [1.565, 9.005, 13.677], [10.047, 7.045, 16.059], [5.536, 9.341, 14.216], [9.781, 5.69, 14.576], [7.986, 7.565, 11.608], [2.44, 3.826, 13.881]]}, "run_times": ["melt and quench of 2 cells with the learned potential PET-MAD, 64 runs (166 atoms): 2,064 to 6,425 s each on 4 vCPUs (AMD EPYC, Intel Xeon).", "r²SCAN relaxation, 127 runs (166 atoms): 439 to 4,465 s each on 16 vCPUs (AMD EPYC, Intel Xeon).", "HSE06 single point, 4 runs (166 atoms): 802 to 1,595 s each on 16 vCPUs (AMD EPYC, Intel Xeon).", "r²SCAN relaxation, with no result as it passed its time limit: 21,604 s on 16 vCPUs (AMD EPYC)."]}